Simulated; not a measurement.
{"formula": "In2Te5", "space_group": "Cc", "property": "Bader charges", "method": {"name": "r²SCAN+rVV10, with Bader's analysis of the density", "program": "our DFT code", "known_error": "In our tests on over 100 crystals, our DFT code's and VASP's mean charges of an element differed by 0.01 e in the median, and by about 0.3 e at most, in perchlorates, where our DFT code's match a calculation with all the electrons."}, "notes": ["Sites are numbered by element in the order of the structure's list, and are given only where an element's atoms differ by 0.05 e or more.", "A Bader charge is not an oxidation state: in a salt it's usually smaller, and in an alloy it also counts how the atoms share the space.", "Our own script averages the atoms' charges, and gives any maximum of the density on a bond between two like atoms of a non-metal or metalloid to those atoms.", "The values leave out spin–orbit coupling.", "The remaining notes are on the crystal's structure and ground state.", "Without spin–orbit coupling, a narrow gap in r²SCAN+rVV10 of a compound of Sb, Te, Hg or Tl can be too wide as well as too narrow."], "structure": {"cell": {"a": 4.338, "b": 16.612, "c": 13.643, "beta": 91.4}, "sites": [["In", "4a", 0, 0.0025, 0], ["In", "4a", 0.0141, 0.3848, 0.1695], ["Te", "4a", 0.0149, 0.0099, 0.7114], ["Te", "4a", 0.0264, 0.3064, 0.5896], ["Te", "4a", 0.4625, 0.3408, 0.4364], ["Te", "4a", 0.4863, 0.2699, 0.7405], ["Te", "4a", 0.4949, 0.1026, 0.4582]], "relaxed_in": "r²SCAN+rVV10", "starting_structure": "a calculated one from the Materials Project"}, "values": {"mean_charges_e": {"In": 0.81, "Te": -0.33}, "charges_of_unlike_sites_e": {"Te1": -0.57, "Te2": 0.07, "Te3": -0.31, "Te4": -0.27, "Te5": -0.54}, "mean_basin_volumes_Å3": {"In": 22.8, "Te": 40.0}}, "ground_state": {"method": "r²SCAN+rVV10", "program": "our DFT code", "energy_above_hull_meV_per_atom": 0, "magnetic_order": "none"}, "run_times": {"this_property": ["Our DFT code, r²SCAN+rVV10 single point with Bader charges (14 atoms, 96 k-points): 19 s on 16 vCPUs (AMD EPYC)."]}}